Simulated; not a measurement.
{"formula": "YCuSe2", "space_group": "C2/m", "property": "point defect", "of": {"defect": "Mg on Y's site"}, "method": {"name": "r²SCAN supercell at one k-point, searched from several starting structures in PBEsol, corrected for its size, and set against HSE06's band edges", "program": "VASP 6.6.1, with our DFT code for the band edges and the permittivity, and pydefect 0.10.1 for the correction", "known_error": "Twenty-four acceptors' levels were 0.26 eV from measured ones on average, and mostly too deep; formation energies were 0.5 eV off for Schottky and Frenkel pairs, nearly all in halides, and a like calculation of neutral oxygen vacancies was 0.8 eV off."}, "notes": ["Charges from +1 to −1 were calculated, in a supercell of 48 atoms whose images lie 9.6 Å apart. There, at one mean-value k-point, away from Γ, VASP relaxed eight defect structures with PBEsol, and then, with r²SCAN, the best at each charge that the defect held. A relaxation stops, often at its first step in the second functional, once it is predicted to gain under 4 meV more in the first or 8 meV in the second, and that gain is counted. One that runs out of steps may have up to 50 meV left. The size correction (after Kumagai and Oba) uses a static permittivity of 11.2 to 15.9 by axis.", "Only the nearest neighbours are listed, so longer bonds may be left out.", "The remaining notes are on the crystal's structure and ground state.", "r²SCAN puts Cu's and Ag's filled d levels too high, so such a compound's gap is typically 0.6 to 1.1 eV too narrow, and can close."], "values": {"host_band_gap_eV": 1.97, "stable_charges": [0, -1], "transition_levels": [{"charges": "0/-1", "above_valence_band_eV": 0.04, "below_conduction_band_eV": 1.93, "kind": "shallow acceptor"}], "formation_energy_with_fermi_level_at_valence_band_top_eV": {"0": 1.14, "-1": 1.18}, "formation_energy_with_fermi_level_in_mid_gap_eV": 0.19, "growth_for_these_energies": {"favours_the_defect": "most", "chemical_potentials_from_elements_at_0_K_eV": {"Mg": -2.47, "Y": -4.78}, "in_equilibrium_with": ["elemental Cu", "solid Cu₃Se₂ from the Materials Project", "solid Y₂Se₃ from the Materials Project", "solid MgSe from the Materials Project"]}}, "structure": {"cell": {"a": 14.556, "b": 4.07, "c": 7.088, "beta": 117.98}, "sites": [["Y", "4i", 0.2496, 0, 0.255], ["Cu", "4i", 0.0642, 0, 0.4056], ["Se", "4i", 0.1267, 0, 0.7954], ["Se", "4i", 0.3805, 0, 0.7058]], "relaxed_in": "r²SCAN", "starting_structure": "a guess, made by putting other elements into another crystal's structure, and relaxing or resizing it with learned potentials"}, "ground_state": {"method": "r²SCAN", "program": "our DFT code", "energy_above_hull_meV_per_atom": 3, "magnetic_order": "none"}, "notes_on_the_results": {"notes": ["Aligned by the mean electrostatic potential, HSE06's valence-band top lies 0.46 eV below r²SCAN's, and its conduction-band bottom 0.09 eV above r²SCAN's, whose gap is 1.42 eV with the supercell's settings. Unless it is said below, a deep level stays put while those edges move, so its depth changes by that edge's shift.", "The level (0/−1) is shallow: no deeper state of its hole was found by a search that began in PBEsol, and a hydrogen-like model with a calculated band mass of 0.57 free-electron masses binds it by roughly 0.039 eV.", "At a charge of −1, it has 6 Se at 2.69 to 2.89 Å and 3 Cu at 3.32 to 3.49 Å, where Y had 6 Se at 2.85 to 2.89 Å and 3 Cu at 3.34 Å.", "These energies put the crystal 3 meV per atom above its competing phases of other formulas, which is within the functional's error, so it is taken as level with them, which narrows the chemical potentials' range or fixes them.", "With the Fermi level less than 0.79 eV below the conduction-band bottom its energy is below zero, so it would form until it had pushed the Fermi level back."]}, "run_times": {"this_property": ["Our DFT code, r²SCAN single point (8 atoms, 48 k-points): 8 s on 4 vCPUs (Intel Xeon).", "Our DFT code, HSE06 single point with band energies (8 atoms, 108 k-points, bands at 2 k-points): 66 s on 16 vCPUs (AMD EPYC).", "Our DFT code, r²SCAN single point with band energies (8 atoms, 108 k-points, bands at 4 k-points): 11 s on 4 vCPUs (Intel Xeon).", "Our DFT code, r²SCAN DFPT Γ-point phonons, permittivity and Born charges with their ground state (8 atoms, 135 k-points, further k-points of its own for the field's response): 59 s on 16 vCPUs (AMD EPYC).", "pydefect, finite-size charge corrections, 7 runs: 2 s each on 4 vCPUs (AMD EPYC), summing to 14 s.", "Its runs, timed or not, include those on the perfect crystal, and any on an element, but not those behind its hull of competing phases."]}}